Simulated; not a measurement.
{"film": "amorphous In–Ga–Zn oxide (In:Ga:Zn = 2:3:1)", "defect": "one added H", "method": "Plane-wave PAW DFT in VASP 6.6.1, with the potentials In_d, Ga_d_GW, Zn, O and H, at 450 eV, in a periodic amorphous cell of about 72 metal atoms, made self-consistent at the one k-point (¼, ¼, ¼). Each run begins with a rough one in PBEsol, which in a charged cell gives a BRMIX warning, as it starts from neutral atoms. Every run is a single point at a structure that r²SCAN relaxed in our DFT code, in a cell that a learned potential had quenched. A defect's structure is a minimum from a search about one site. It needn't be the lowest there, nor its charge the stable one. The cell has one defect for about 100 O, and a uniform background cancels any charge. Its O are matched to the perfect film's by the least movement, which also names any vacant site, and a distance from the defect is from the nearest of that site and its H. r²SCAN and LAK are meta-GGAs, and HSE06 is a screened hybrid. A quadrupole coupling, as NMR sees it, is C_Q = eQV_zz/h, where V_zz is the largest principal value in size of the electric field gradient at the nucleus, with the atoms at rest and no spin. η is that tensor's asymmetry, from 0 to 1, and near 1 the sign of C_Q means little. Q is 2.85783 for ²H, −25.58 for ¹⁷O, 772 for ¹¹⁵In, 107 for ⁷¹Ga and 122 for ⁶⁷Zn, in mb (Pyykkö, Mol. Phys. 116, 1328, 2018), the last good to 8%. The cores are frozen, so their polarisation is left out. The atoms described are any H, any hydroxyl's O, the nearest metal to any H on metal and, where electrons are trapped, the nearby metal or pair of metals whose spheres gain most s electrons in r²SCAN. Beside an H, those must also match the metals that hold the electrons in our DFT code. If that leaves no O or no metal, the most changed one is added, which is that within 4 Å whose 1s level the defect moves most, up or down. In, Ga and Zn count as bonded to O within 2.65, 2.35 and 2.5 Å, and to H within 2.45, 2.2 and 2.25, and H to O within 1.3.", "film's_making": "The film is modelled by 8 cubic, periodic and stoichiometric cells of 174 atoms, with no surface and no hydrogen of their own. A learned potential cooled each from a melt, at 10 K/ps from 1,900 to 700 K, at no pressure. r²SCAN relaxed the cells to zero pressure, though a cube keeps a shear stress of about 1 GPa, and aged them: it put a vacancy (neutral, and +2) or a proton at each O, or a hydride beside each metal atom, relaxed, undid that and relaxed again, and kept any form that was over 0.04 eV lower with no O–O or metal–metal bond. A wider search can still find lower ones. A sputtered or ALD film isn't made so, and its structure may differ.", "known_errors": "Against PySCF's r²SCAN with all electrons in 11 small molecules, the gradients at In, Ga and Zn were on average 10 to 12% too small with the usual potentials, and 2 to 4% with semicore ones, which free the next s and p shells. With either they were about 4% too small at O, and 3% too large at H. In four cells of amorphous InGaZnO₄, semicore potentials raised In's by 10%, Ga's by 9% and Zn's by 4%. No value here is corrected for that. In five defects' cells with the usual potentials, a cutoff of 600 eV or four k-points moved an element's in r²SCAN by under 1% on average. No larger cell was tried, and no second code has repeated a film.", "lab_check": "Against seven measured couplings of Zn, Ga and O in crystalline oxides and hydroxides, r²SCAN's median miss was 20%, which misses our bar of 15%, LAK's 20% and HSE06's 18%. r²SCAN's were 20 to 26% too small at three Ga, 43% at the one Zn, and up to 17% too large at three O. With semicore potentials, which we tried afterwards, its median miss was 18%. We found none at In or H, or in a film.", "series": "Quadrupole couplings: added H atoms in amorphous In–Ga–Zn oxide (In:Ga:Zn = 2:3:1)", "cell": {"name": "cell 7, site 93, from a later search", "atoms_with_no_defect": "In24 Ga36 Zn12 O102", "side_Å": 12.98, "film's_density_g/cm³": 5.81}, "charge": "+1", "hydrogen_is": "a hydroxyl", "atoms_within_4_Å_of_the_defect_or_described_below,_by_their_numbers_in_this_cell,_xyz_in_Å": "H 174: 0.00 0.00 0.00; O 166: 0.51 -0.83 -0.31; O 125: -0.66 1.30 0.64; Ga 46: 0.26 1.13 2.22; In 10: 0.13 -0.82 -2.47; O 155: 1.98 0.94 1.43; Zn 69: -0.35 -2.64 -0.06; O 142: -1.03 0.88 -2.30; In 2: 2.54 -0.97 0.64; Ga 26: -2.35 1.05 1.15; O 109: 1.74 1.02 -2.48; O 126: -0.77 -0.13 3.11; Ga 25: 0.28 2.21 -2.41; O 93: -1.20 -2.39 -1.90; O 170: -3.11 -0.64 0.94; Zn 62: 2.18 2.55 0.12; O 96: 0.62 3.28 -0.98; O 108: 1.44 -3.12 0.70", "nuclei": [{"nucleus": "²H of atom 174", "is": "a hydroxyl's H", "neighbours_(and_how_many_O_each_metal_has)": "nearest O at 1.017 and 1.59 Å; its O has Zn at 2.02 Å (4 O), In at 2.19 Å (6 O), In at 2.25 Å (6 O)", "C_Q_MHz": {"r²SCAN": 0.156, "LAK": 0.153, "HSE06": 0.155}, "η": {"r²SCAN": 0.06, "LAK": 0.07, "HSE06": 0.06}}, {"nucleus": "¹⁷O of atom 166", "is": "a hydroxyl's O", "neighbours_(and_how_many_O_each_metal_has)": "Zn at 2.02 Å (4 O), In at 2.19 Å (6 O), In at 2.25 Å (6 O); H at 1.017 Å", "from_the_defect_Å": 1.02, "in_the_perfect_film": "Zn at 1.96 Å (4 O), In at 2.02 Å (4 O), In at 2.08 Å (5 O)", "moved_from_there_Å": 0.4, "in_the_perfect_film_in_r²SCAN": {"C_Q_MHz": 4.8, "η": 0.53}, "C_Q_MHz": {"r²SCAN": -3.47, "LAK": -3.72, "HSE06": -3.49}, "η": {"r²SCAN": 0.34, "LAK": 0.24, "HSE06": 0.42}}, {"nucleus": "¹¹⁵In of atom 2", "is": "the most changed metal within 4 Å", "neighbours": "O at 2.13, 2.14, 2.15, 2.19, 2.25 and 2.41 Å; nearest metal Ga at 3.15 Å", "from_the_defect_Å": 2.79, "in_the_perfect_film": "O at 2.08, 2.09, 2.10, 2.11 and 2.16 Å; nearest metal Ga at 3.07 Å", "moved_from_there_Å": 0.26, "in_the_perfect_film_in_r²SCAN": {"C_Q_MHz": 294, "η": 0.25}, "C_Q_MHz": {"r²SCAN": -121, "LAK": -121, "HSE06": -127}, "η": {"r²SCAN": 0.83, "LAK": 0.81, "HSE06": 0.81}}], "other_atoms_within_4_Å": {"columns": "the atom (and its neighbours), its distance from the defect in Å, C_Q in MHz in the perfect film in r²SCAN, the same here in r²SCAN, LAK and HSE06, and η here in r²SCAN", "rows": ["O 125 (Ga2) 1.59 5.36 3.81 3.59 3.96 0.74", "Ga 46 (4 O) 2.51 17.4 24.3 24.2 25.1 0.57", "In 10 (6 O, was 4 O) 2.61 -115 -264 -263 -280 0.48", "O 155 (InGaZn2) 2.62 -1.38 2.01 1.95 2.09 0.15", "Zn 69 (4 O) 2.67 25.2 45.2 46.2 45.2 0.31", "O 142 (InGa2, was In2Ga2) 2.67 4.58 5.06 4.73 5.25 0.38", "Ga 26 (4 O) 2.82 -26.3 -21.5 -21.5 -22.3 0.96", "O 109 (InGa2, was Ga2) 3.19 -4.61 5.32 5.00 5.53 0.70", "O 126 (InGa2, was InGaZn) 3.20 3.91 3.72 3.42 3.92 0.84", "Ga 25 (4 O) 3.28 20.6 -15.6 -15.6 -16.2 0.82", "O 93 (In3Zn, was In3) 3.28 4.15 1.35 1.27 1.40 0.67", "O 170 (InGa2) 3.31 -5.47 -5.36 -5.10 -5.53 0.91", "Zn 62 (4 O) 3.35 10.2 -11.4 -11.6 -11.7 0.97", "O 96 (Ga2Zn) 3.48 5.14 5.62 5.28 5.79 0.66", "O 108 (In2GaZn, was InGa2Zn) 3.51 2.45 -3.09 -2.98 -3.17 0.75"]}, "run_times": ["r²SCAN ground state, with core levels and field gradients, in VASP, 2 runs (174 to 175 atoms): 748 to 753 s each on 16 vCPUs (AMD EPYC).", "LAK ground state, with core levels and field gradients, in VASP (175 atoms): 772 s on 16 vCPUs (AMD EPYC).", "HSE06 ground state, with core levels and field gradients, in VASP (175 atoms): 3,418 s on 16 vCPUs (Intel Xeon)."]}